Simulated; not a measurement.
{"formula": "ZrTeSe", "space_group": "C2/m", "property": "optical response and colour of a metal", "method": {"name": "r²SCAN+rVV10", "program": "dft", "known_error": "In our tests on 21 metals, its reflectance near 633 nm missed the measured one by 4 percentage points in the median, but by 19 to 28 in copper, TiN and AuAl₂, and in an earlier test by 38 in VN."}, "notes": ["The spectrum is that of independent particles, without local fields or spin–orbit coupling. The free electrons' damping isn't calculated, but taken as 0.1 eV. The transitions between bands are smeared by 0.1 eV, and their lifetimes, which would smooth peaks and dips, are left out.", "A reflectance is a flat surface's at normal incidence, and the colour is that of its mirror reflection in daylight. They and ε are means over polarisations. The film is free-standing and has that mean ε, and the sunlight is AM1.5G. The sphere is far smaller than the wavelength, and a value for a range is a mean over photon energy. The dip is the lowest clear local minimum from 390 to 750 nm, and its place is only rough.", "Local fields would change ε most for light polarised perpendicular to its layers."], "caution": "The crystal's structure or ground state is in some doubt; see the notes after the results.", "values": {"unscreened_plasma_energy_of_free_electrons_eV": null, "polarisation_of_plasmon_and_onset": "none, as they are those of the mean ε", "lowest_plasmon_eV": null, "interband_onset_eV": 0.65, "reflectance_percent": {"450 nm": 24, "550 nm": 42, "633 nm": 49, "650 nm": 49}, "permittivity_at_633_nm": {"ε1": -0.87, "ε2": 16}, "dip_in_reflectance": {"wavelength_nm": 420, "reflectance_percent": 23}, "interband_ε2": {"0.5 eV": 0.53, "0.75 eV": 2.0, "1 eV": 5.5, "1.25 eV": 15, "1.5 eV": 22, "2 eV": 14, "3 eV": 4.5, "5 eV": 11}, "plasmonic_quality_−ε1/ε2_at_633_nm": 0.06, "colour_CIELAB": {"L*": 70, "a*": 3, "b*": 23, "C*": 23}, "sunlight_absorbed_by_an_opaque_piece_percent": 58, "daylight_through_a_10_nm_film_percent": 47, "width_of_hyperbolic_range_eV": 0.0, "absorption_of_a_small_sphere_in_water_um2_per_um3": {"400 to 700 nm": 18, "700 to 1350 nm": 3.0}, "mean_interband_ε2_from_800_to_2500_nm": 8.8}, "structure": {"cell": {"a": 14.505, "b": 3.894, "c": 6.737, "beta": 115.69}, "sites": [["Zr", "4i", 0.2497, 0, 0.259], ["Te", "4i", 0.1119, 0, 0.7909], ["Se", "4i", 0.3667, 0, 0.6963]], "relaxed_in": "r²SCAN+rVV10", "starting_structure": "a calculated one from the Alexandria database"}, "ground_state": {"method": "r²SCAN+rVV10", "program": "dft", "energy_above_hull_meV_per_atom": 3, "magnetic_order": "none"}, "notes_on_the_results": {"notes": ["In this method it is a semimetal, whose few free carriers depend on how the Fermi level is smeared. Their plasma energy comes out about 0.4 eV (0.6 along b, 0.5 along c and 0.2 perpendicular to the bc plane), which is too rough to count as a value, and the plasmon gets none either.", "Up to 8 eV, the mean ε₂ of the transitions between bands has local peaks of 23 at 1.6 eV and 11 at 5.0 eV. It first reaches 1 at 0.65 eV.", "At 633 nm, by axis, ε is −7.1 + 17i along b, −2.2 + 24i along c and 6.7 + 6.6i perpendicular to the bc plane. Depending on the polarisation, the reflectance runs from 29 to 61%, a contrast of 31 points by the unrounded values.", "Between 0.5 and 5 eV, a small sphere of it in water absorbs with its most prominent peak at 2.37 eV, where its cross-section for each volume is 26 μm² per μm³ and ε is −1.3 + 5.5i for the polarisation that absorbs most. By 5 eV that cross-section has risen further, to 40. The sphere's plasmon needs ε₁ near −3.5 and a small ε₂.", "From 5.98 eV to 7.51 eV, ε₁ is negative for one polarisation and positive for another, and that is the widest of several such stretches. But to count as hyperbolic it has to be larger in size than ε₂ in both, and no such range is 0.05 eV wide. Within that stretch it comes nearest at 6.12 eV, where ε is −0.59 + 4.6i along b and 0.72 + 5.4i nearly perpendicular to the bc plane.", "The remaining notes are on the crystal's structure and ground state.", "The ground state's bands, in r²SCAN+rVV10, touch or overlap only slightly, and that functional can close a real gap.", "Spin–orbit coupling takes the ground state's density of states at the Fermi level from 0.04 to 0.07 per eV per atom."]}, "run_times": {"this_property": ["r²SCAN+rVV10 single point with independent-particle optics (6 atoms, 384 k-points, 102 bands, k·p interpolation between the k-points): 2.0 min on 4 vCPUs (AMD EPYC)."]}}